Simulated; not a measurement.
{"formula": "TlCr5Se8", "space_group": "C2/m", "property": "relaxed structure and ground state", "method": {"name": "r²SCAN+D4", "program": "dft", "in_general": "The crystal is relaxed with density functional theory in a plane-wave PAW code, using r²SCAN+D4, with spin. That is r²SCAN, a meta-GGA functional, with the D4 correction for dispersion forces. DFT starts from a learned potential's guess (PET-MAD or PET-OMat) where that lies near the starting structure, and from the starting structure too where the guess goes far. A few collinear magnetic orders are tried wherever a moment survives, and the relaxation keeps the starting symmetry unless such an order lowers it. All this is at 0 K, for perfectly ordered crystals, without zero-point energy, spin–orbit coupling or a Hubbard U. D4 adds an attraction between pairs of atoms, whose strength goes by their elements, their numbers of neighbours and their estimated charges, and a term for triples. For many elements the pairs' strength can change abruptly with the number of neighbours, which put steps of up to 40 meV per atom in the energies of their measured crystals as we scaled the cells. Such steps turned up with Be, Na, Mg, K, Ca, Cr, Mn, Fe, Co, Ni, Rb, Sr, Tc, Ru, Pd, In, Sn, Cs, Ba, Eu, Re, Os, Tl and Pb, though seldom with some of them. Smaller ones, of up to about 7 meV per atom, also turned up with some of the other elements, most often Mo and W.", "caveats": ["Spin–orbit coupling, which is left out, may narrow or close this gap. In our tests on 202 insulators with thallium, pooled over methods from PBE and r²SCAN to hybrids and G₀W₀, it took 0.15 eV off the gap in the median, and up to 1.0."]}, "notes": ["The dispersion term of r²SCAN+D4 can change abruptly with an atom's number of neighbours. As we scaled measured crystals' cells, this put steps of up to 41 meV per atom in the energies of some with Cr, and of up to 13 meV per atom in the energies of some with Tl. We didn't check this crystal or its elements' references for such a step. One could make its cell and energy wrong."], "structure": {"cell": {"a": 18.806, "b": 3.675, "c": 9.088, "beta": 104.77}, "sites": [["Tl", "2a", 0, 0, 0], ["Cr", "2d", 0, 0.5, 0.5], ["Cr", "4i", 0.1588, 0, 0.4782], ["Cr", "4i", 0.2043, 0, 0.8346], ["Se", "4i", 0.0751, 0, 0.6537], ["Se", "4i", 0.2615, 0, 0.3424], ["Se", "4i", 0.3297, 0, 0.0103], ["Se", "4i", 0.4137, 0, 0.6718]], "relaxed_in": "r²SCAN+D4", "starting_structure": "a measured one from the Crystallography Open Database", "before_relaxation": {"space_group": "C2/m", "cell": {"a": 18.699, "b": 3.594, "c": 8.942, "beta": 104.7}, "sites": [["Tl", "2a", 0, 0, 0], ["Cr", "2d", 0, 0.5, 0.5], ["Cr", "4i", 0.1571, 0, 0.4819], ["Cr", "4i", 0.2046, 0, 0.8336], ["Se", "4i", 0.0738, 0, 0.6613], ["Se", "4i", 0.2604, 0, 0.3425], ["Se", "4i", 0.3319, 0, 0.007], ["Se", "4i", 0.415, 0, 0.6789]]}}, "values": {"volume_Å3_per_atom": 21.69, "density_g_per_cm3": 5.99, "formation_energy_eV_per_atom": -0.857, "band_gap_eV": 0.39, "least_direct_gap_eV": 0.68, "magnetic_order": "ferromagnetic", "net_spin_moment_μB_per_formula_unit": 15.0, "largest_atomic_spin_moment_μB": 2.93}, "measured": ["Measured at an unlisted temperature: a = 18.699 Å, b = 3.594 Å, c = 8.942 Å and β = 104.70° (Klepp and Boller, Journal of Solid State Chemistry 48, 388, 1983; COD 1536714). The relaxed volume is 4.5% larger. In the measured cell, the relaxed fractional coordinates put every atom within 0.08 Å of its measured place."], "notes_on_the_results": {"notes": ["Relaxed TlCr₅Se₈: space group C2/m, 14 atoms in the primitive cell, 21.69 Å³ per atom, 5.99 g/cm³", "Neighbours: Tl has 10 Se (4 at 3.53, 4 at 3.71 and 2 at 3.76 Å) and 2 Tl at 3.67 Å. Cr1 has 6 Se (4 at 2.51 and 2 at 2.52 Å) [CrSe₆ octahedron, angles 86 to 94°]. Cr2 and Cr3 have 6 Se at 2.48 to 2.65 Å [CrSe₆ octahedron, angles 85 to 96°]. Se1 has 4 Cr (3 at 2.51 and 1 at 2.56 Å) and 1 Tl at 3.76 Å. Se2 has 5 Cr (1 at 2.54, 2 at 2.63 and 2 at 2.65 Å). Se3 and Se4 have 3 Cr at 2.48 to 2.52 Å and 2 Tl at 3.53 to 3.71 Å. The shortest Cr–Cr distance is 3.13 Å.", "Formation energy: −0.857 eV per atom, from hcp Tl (space group P6_3/mmc), antiferromagnetic bcc Cr (space group Im-3m) and trigonal Se (space group P3_121).", "Magnetism: undecided, since the lowest states are too close to rank with confidence. One has opposed spins and no net moment, and the results here are for another, which is ferromagnetic, with a net moment of 15.00 μB per formula unit (μ₀M = 0.576 T). The moments within atomic spheres, whose radii are about 0.4 of each atom's shortest bond and so grow with it, are Cr1 2.89, Cr2 2.92, Cr3 2.93, Se1 −0.11, Se2 −0.09, Se3 −0.15, Se4 −0.11 μB.", "This is the lowest state found from 28 collinear starts. On the structure relaxed from parallel spins, rougher runs with fewer k-points give the states these energies in meV per Cr, by the share of pairs that are opposed: parallel, 0; all of Cr2–Cr3 at 3.13 Å, none of Cr1–Cr2 at 3.55 Å, none of Cr3–Cr3 at 3.57 Å, all of Cr2–Cr2 at 3.82 Å, all of Cr1–Cr3 at 4.63 Å and all of Cr2–Cr3 at 4.83 Å, +5.1; none of Cr2–Cr3 at 3.13 Å, none of Cr1–Cr2 at 3.55 Å, none of Cr3–Cr3 at 3.57 Å, all of Cr2–Cr2 at 3.82 Å, none of Cr1–Cr3 at 4.63 Å and none of Cr2–Cr3 at 4.83 Å, +8.9. With each relaxed and with the full k-points, the best other state lies 0.7 meV per Cr higher. The gap depends on the order: in r²SCAN+D4 and on the same k-points, the other state, with opposed spins and no net moment, has a gap that is 0.43 eV wider. The list leaves out further states, from +10.1 up.", "Band gap (r²SCAN+D4): 0.39 eV, indirect, from the zone-boundary point k = (1, 0, −0.5) to a point near k = (1, 0.47, −0.5). Both edges belong to the majority spin. The least direct gap within one spin is 0.68 eV, at a point near k = (0, 0.16, 0). Spin–orbit coupling, which is left out, may narrow or close this gap. In our tests on 202 insulators with thallium, pooled over methods from PBE and r²SCAN to hybrids and G₀W₀, it took 0.15 eV off the gap in the median, and up to 1.0. Here k is in the reciprocal axes of the conventional cell."]}, "run_times": {"this_calculation": ["r²SCAN+D4 single point, 8 runs (14 atoms): from 17 s to 42 s (both of those: 60 k-points, spin-polarised, light settings) on 4 vCPUs, summing to 3.3 min.", "r²SCAN+D4 single point, 25 runs (spin-polarised): from 8 s to 37 s (both of those: 28 atoms, 30 k-points, light settings) on 16 vCPUs, summing to 6.4 min.", "r²SCAN+D4 relaxation, 7 runs (spin-polarised): from 14 s (14 atoms, 144 k-points, 2 steps) to 91 s (14 atoms, 80 k-points, 14 steps) on 16 vCPUs (AMD EPYC), summing to 4.0 min.", "r²SCAN+D4 single point with band energies, 2 runs (14 atoms, 150 k-points, spin-polarised): 33 s (bands at 158 k-points) and 35 s (bands at 78 k-points) on 16 vCPUs (AMD EPYC).", "Together these used 3.3 vCPU-hours."]}}